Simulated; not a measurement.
{"material": "amorphous SiO₂/largely crystalline HfO₂ with an oxide layer of 75% In and 25% Ti", "family": "dipole layers between amorphous silica and largely crystalline hafnia", "design": {"dopant": "In", "codopant": "Ti", "share": 25}, "added_cations_1e14_per_cm2": {"In": 5.44, "Ti": 1.81}, "method": "Learned potentials made this structure. NEP89 quenched the two films, and PET-MAD relaxed them, and then, with every mass set to 25 u, melted the middle of the stack at 5000 K, held it at 3200 K for 4.5 ps, cooled it to 1400 K in 9 ps and then to 100 K, and relaxed it. r²SCAN at 500 eV (PAW, Γ point, dipole correction) then relaxed it for up to 12 steps, towards 0.12 eV/Å. Atoms tagged 0 stayed where the potentials put them, and those tagged 2 moved as one body. The undoped stacks' and crystalline oxides' values were calculated beforehand in the DFT code, with the same PAW files. A threshold shift is the vacuum step of a blank, which is the same stack with a layer of HfO₂, less this stack's.", "check_against_measurements": "This method missed its check: for six elements, differences between mean shifts were 0.32 V off, where 0.25 was allowed and predicting no change gives 0.44. That supports a large change's direction, and not its size. The other quantities are unchecked. No measured shift was compared for In. Measured with Ti alone, in other stacks: about +0.25 V for 1 nm of its oxide (Maeng et al., Applied Physics Letters 96, 082905, 2010).", "limits": "There is no silicon channel, gate metal or fixed charge, and the layer was put at the interface by hand. The potentials have no explicit long-range electrostatics. PET-MAD's energies favour large dipoles more than r²SCAN's do, so it probably exaggerates differences between layers. The slab's free faces can set its gap. The melt's height is fixed by an assumed volume for each oxide, which the added thickness mostly repeats.", "note": "This is one small glass. Its step scatters from glass to glass by 0.6 to 1.2 V, depending on the layer, so only the mean of many is a prediction. A state's shares are as the DFT code divides it among the atoms, and another division would give other shares.", "zero_of_the_shifts": "The blank only adds HfO₂ to HfO₂, which should shift nothing, yet its vacuum step lies 0.26 ± 0.05 V from that of the stack with no layer, for an unknown cause. So the zero of these shifts is unsure by about that much, and those from the blank were mostly more negative than the measured ones. This layer's mean shift is negative from the blank and positive from the stack with no layer, so the calculation doesn't show which way it moves a threshold.", "threshold_shift_of_all_cells_V": {"mean": -0.043, "standard_error": 0.065, "cells": 127, "mean_from_the_stack_with_no_layer": 0.22}, "r2SCAN": {"vacuum_step_hafnia_less_silica_eV": 0.248, "slab_gap_eV": 2.118, "highest_filled_state_shares": {"O": 0.96, "Si": 0.0, "Hf": 0.04, "In": 0.0, "Ti": 0.0}, "lowest_empty_state_shares": {"O": 0.52, "Si": 0.05, "Hf": 0.02, "In": 0.4, "Ti": 0.0}, "threshold_shift_V": -2.039, "largest_force_left_eV_per_angstrom": 0.113, "dopants": {"In": {"effective_coordination_number": 4.58, "oxygen_bond_angstrom": 2.131, "share_of_its_oxygens_on_Si": 0.35, "share_of_its_oxygens_on_Hf": 0.65}, "Ti": {"effective_coordination_number": 4.27, "oxygen_bond_angstrom": 1.885, "share_of_its_oxygens_on_Si": 0.25, "share_of_its_oxygens_on_Hf": 0.62}}, "Si_O_Si_bridges": 43, "oxygens_on_one_Si": 10, "O_O_bonds": 0}, "structure_from_the_learned_potentials": {"cell_angstrom": [10.5, 10.5, 29.0], "elements": "O O Si O Si O Si O O O O Si O Si O O Si O O O O O O Si O O O O Si O O O Si Si Si O O Si O O Si O Si O O Si Si O O Si O Si Si O Si Si O O O O O O O O O O O Si O O Si Si Hf O O Hf O Hf Hf O O O O O O Hf O Hf O O O O O Hf Hf O Hf Hf O O Hf Hf O O Hf Hf Hf O O Hf O Hf O O O O O O Hf Hf O O O Hf O Hf O O O O O O O O O O O O Hf O O O Hf Hf O In O O In O O O Ti O In O O In O In O O In Ti O", "tags": "111000110001001010101111110011110111101001001100010100001011100110110101222222112212222211212222122111211211212111222212121211211121111121121121111111111111111111111", "positions_angstrom": [[7.42, 2.996, 10.609], [3.736, 5.589, 10.005], [1.118, 7.812, 11.454], [10.055, 2.446, 9.146], [4.059, 4.326, 6.196], [10.076, 6.903, 7.988], [5.06, 6.359, 10.582], [4.238, 5.31, 14.26], [9.13, 8.247, 6.109], [6.52, 6.773, 7.951], [8.006, 0.011, 6.041], [3.372, 10.078, 12.205], [5.602, 4.932, 6.13], [1.937, 6.441, 5.888], [1.393, 7.476, 9.904], [5.473, 0.71, 6.778], [5.336, 9.307, 14.6], [7.048, 4.171, 8.183], [5.873, 7.73, 14.723], [9.766, 10.467, 7.894], [9.338, 0.666, 10.477], [5.392, 7.788, 9.863], [3.714, 0.303, 10.734], [2.979, 1.409, 9.72], [6.426, 5.436, 10.386], [8.252, 6.904, 12.516], [3.003, 5.303, 5.35], [2.064, 6.485, 7.513], [1.535, 1.811, 13.391], [3.51, 7.42, 15.534], [1.315, 4.484, 9.322], [4.864, 6.594, 12.148], [3.913, 1.186, 6.622], [8.557, 8.292, 11.692], [7.449, 4.362, 9.747], [4.592, 9.504, 13.122], [1.111, 6.396, 12.313], [9.46, 9.825, 6.404], [7.628, 4.32, 12.843], [7.665, 1.368, 8.236], [1.809, 9.397, 6.145], [7.966, 8.116, 10.151], [6.841, 5.403, 7.127], [6.835, 9.361, 8.154], [3.959, 1.38, 17.584], [10.371, 3.921, 9.788], [6.793, 7.977, 9.01], [0.389, 10.054, 5.62], [3.007, 0.001, 5.913], [7.962, 0.232, 13.717], [3.948, 2.685, 5.904], [2.996, 4.396, 9.203], [1.074, 7.456, 8.348], [0.328, 6.162, 5.583], [9.141, 1.09, 8.91], [9.542, 6.713, 6.461], [2.75, 0.735, 13.163], [3.537, 4.511, 7.676], [3.409, 2.979, 9.909], [7.704, 1.622, 12.9], [9.055, 4.882, 9.75], [3.166, 1.264, 8.068], [1.465, 8.93, 7.708], [10.368, 3.319, 11.324], [10.167, 8.48, 11.56], [2.218, 7.992, 5.383], [0.262, 1.193, 12.601], [7.021, 2.916, 12.22], [8.254, 5.712, 6.348], [1.445, 1.271, 10.254], [6.946, 0.243, 7.284], [0.063, 1.608, 11.062], [9.85, 8.638, 23.213], [2.847, 2.141, 21.644], [8.096, 4.545, 23.639], [8.099, 0.73, 22.124], [9.845, 2.143, 21.641], [4.598, 0.73, 22.127], [5.134, 6.44, 16.345], [8.168, 0.885, 20.026], [2.847, 7.388, 21.628], [1.098, 9.782, 23.645], [5.932, 8.17, 17.53], [8.102, 9.787, 23.645], [9.849, 4.861, 21.825], [6.349, 8.639, 23.217], [6.347, 10.115, 21.835], [1.1, 5.976, 22.107], [4.292, 3.37, 19.045], [1.751, 3.645, 19.175], [4.595, 9.786, 23.65], [1.327, 6.263, 19.913], [9.854, 7.389, 21.625], [2.849, 3.394, 23.226], [6.348, 3.397, 23.221], [8.096, 2.101, 23.596], [2.621, 1.926, 19.233], [9.847, 3.395, 23.223], [9.85, 10.115, 21.829], [6.711, 2.976, 17.898], [4.746, 9.861, 18.083], [4.852, 3.239, 17.073], [4.6, 2.099, 23.601], [8.051, 6.285, 20.008], [6.209, 7.096, 19.412], [1.099, 0.73, 22.123], [9.868, 7.064, 19.309], [1.055, 7.266, 14.981], [1.098, 7.34, 23.583], [9.893, 10.332, 19.457], [1.099, 4.539, 23.641], [9.842, 6.838, 15.944], [0.635, 8.767, 19.825], [4.656, 8.631, 19.7], [6.348, 4.862, 21.819], [8.101, 7.346, 23.579], [6.344, 2.141, 21.64], [2.85, 4.859, 21.827], [2.581, 8.149, 19.701], [8.099, 5.979, 22.105], [0.383, 7.708, 17.502], [4.6, 4.543, 23.641], [3.005, 7.04, 18.08], [2.848, 8.637, 23.215], [1.072, 0.846, 20.015], [6.436, 1.728, 19.463], [1.094, 2.096, 23.598], [4.556, 6.024, 20.039], [6.556, 0.28, 18.038], [1.768, 10.034, 15.631], [6.35, 7.392, 21.626], [4.487, 9.852, 15.902], [9.425, 5.241, 14.827], [8.608, 8.684, 18.999], [3.771, 4.904, 17.011], [6.204, 5.712, 17.964], [4.602, 7.346, 23.579], [2.706, 9.594, 18.171], [3.043, 5.102, 18.971], [2.848, 10.114, 21.832], [6.353, 4.915, 15.56], [4.65, 0.832, 19.923], [4.599, 5.978, 22.106], [2.058, 8.315, 16.552], [1.206, 1.926, 14.962], [7.864, 9.45, 17.08], [6.663, 10.283, 14.621], [2.086, 3.242, 12.898], [3.998, 3.382, 13.606], [8.071, 9.563, 12.565], [8.484, 8.157, 15.701], [9.252, 2.822, 16.476], [10.156, 1.417, 16.144], [3.99, 2.386, 15.394], [7.954, 4.421, 16.926], [9.126, 0.505, 14.815], [9.605, 0.214, 17.52], [9.599, 5.248, 12.836], [1.48, 1.598, 17.373], [6.362, 5.984, 13.498], [5.44, 2.908, 12.331], [9.292, 5.81, 17.65], [2.692, 6.583, 13.795], [2.657, 1.026, 16.116], [2.335, 8.771, 12.025]]}, "structure_after_r2SCAN": {"cell_angstrom": [10.5, 10.5, 29.0], "elements": "O O Si O Si O Si O O O O Si O Si O O Si O O O O O O Si O O O O Si O O O Si Si Si O O Si O O Si O Si O O Si Si O O Si O Si Si O Si Si O O O O O O O O O O O Si O O Si Si Hf O O Hf O Hf Hf O O O O O O Hf O Hf O O O O O Hf Hf O Hf Hf O O Hf Hf O O Hf Hf Hf O O Hf O Hf O O O O O O Hf Hf O O O Hf O Hf O O O O O O O O O O O O Hf O O O Hf Hf O In O O In O O O Ti O In O O In O In O O In Ti O", "tags": "111000110001001010101111110011110111101001001100010100001011100110110101222222112212222211212222122111211211212111222212121211211121111121121121111111111111111111111", "positions_angstrom": [[7.466, 2.905, 10.51], [3.744, 5.585, 9.98], [1.194, 7.728, 11.444], [10.055, 2.446, 9.146], [4.059, 4.326, 6.196], [10.076, 6.903, 7.988], [5.067, 6.327, 10.581], [4.447, 5.049, 14.164], [9.13, 8.247, 6.109], [6.52, 6.773, 7.951], [8.006, 0.011, 6.041], [3.435, 10.005, 12.127], [5.602, 4.932, 6.13], [1.937, 6.441, 5.888], [1.435, 7.443, 9.876], [5.473, 0.71, 6.778], [5.408, 9.171, 14.479], [7.048, 4.171, 8.183], [5.971, 7.629, 14.574], [9.766, 10.467, 7.894], [9.373, 0.645, 10.46], [5.411, 7.766, 9.878], [3.754, 0.26, 10.66], [3.009, 1.397, 9.715], [6.425, 5.382, 10.397], [8.354, 6.726, 12.404], [3.003, 5.303, 5.35], [2.064, 6.485, 7.513], [1.607, 1.737, 13.359], [3.655, 7.14, 15.409], [1.33, 4.458, 9.288], [4.854, 6.535, 12.144], [3.913, 1.186, 6.622], [8.624, 8.156, 11.648], [7.463, 4.325, 9.748], [4.674, 9.437, 13.001], [1.245, 6.282, 12.208], [9.46, 9.825, 6.404], [7.694, 4.161, 12.721], [7.665, 1.368, 8.236], [1.809, 9.397, 6.145], [8.003, 8.048, 10.105], [6.841, 5.403, 7.127], [6.835, 9.361, 8.154], [4.035, 1.054, 17.486], [10.39, 3.913, 9.765], [6.793, 7.977, 9.01], [0.389, 10.054, 5.62], [3.007, 0.001, 5.913], [8.028, 0.083, 13.648], [3.948, 2.685, 5.904], [3.008, 4.379, 9.204], [1.074, 7.456, 8.348], [0.328, 6.162, 5.583], [9.141, 1.09, 8.91], [9.542, 6.713, 6.461], [2.813, 0.662, 13.076], [3.537, 4.511, 7.676], [3.435, 2.969, 9.907], [7.823, 1.477, 12.807], [9.066, 4.863, 9.743], [3.166, 1.264, 8.068], [1.465, 8.93, 7.708], [10.414, 3.314, 11.306], [10.228, 8.371, 11.545], [2.218, 7.992, 5.383], [0.31, 1.17, 12.57], [7.098, 2.75, 12.133], [8.254, 5.712, 6.348], [1.47, 1.273, 10.222], [6.946, 0.243, 7.284], [0.101, 1.584, 11.047], [9.99, 8.259, 23.05], [2.986, 1.762, 21.481], [8.235, 4.166, 23.477], [8.238, 0.352, 21.962], [9.984, 1.764, 21.478], [4.737, 0.352, 21.965], [5.298, 6.194, 16.211], [8.295, 0.527, 19.865], [2.986, 7.01, 21.465], [1.238, 9.404, 23.482], [6.05, 7.874, 17.393], [8.241, 9.408, 23.483], [9.988, 4.483, 21.662], [6.488, 8.261, 23.054], [6.486, 9.737, 21.673], [1.239, 5.598, 21.945], [4.422, 3.024, 18.962], [1.879, 3.317, 18.987], [4.734, 9.408, 23.488], [1.471, 5.916, 19.743], [9.993, 7.01, 21.462], [2.988, 3.015, 23.063], [6.487, 3.019, 23.058], [8.235, 1.722, 23.434], [2.717, 1.6, 19.12], [9.986, 3.016, 23.06], [9.989, 9.737, 21.666], [6.829, 2.66, 17.708], [4.866, 9.554, 18.002], [4.939, 2.87, 17.019], [4.739, 1.72, 23.438], [8.194, 5.922, 19.846], [6.369, 6.762, 19.276], [1.238, 0.351, 21.96], [10.007, 6.723, 19.166], [1.214, 6.99, 14.844], [1.237, 6.962, 23.421], [10.023, 9.981, 19.322], [1.238, 4.16, 23.478], [9.999, 6.552, 15.809], [0.764, 8.416, 19.692], [4.783, 8.289, 19.574], [6.488, 4.484, 21.657], [8.24, 6.968, 23.416], [6.483, 1.763, 21.478], [2.989, 4.48, 21.664], [2.708, 7.813, 19.572], [8.238, 5.601, 21.943], [0.517, 7.439, 17.349], [4.739, 4.164, 23.479], [3.125, 6.723, 17.931], [2.987, 8.259, 23.053], [1.194, 0.488, 19.861], [6.595, 1.404, 19.316], [1.233, 1.717, 23.435], [4.703, 5.676, 19.867], [6.674, -0.02, 17.864], [1.825, 9.756, 15.489], [6.49, 7.013, 21.464], [4.507, 9.629, 15.774], [9.702, 4.899, 14.714], [8.723, 8.331, 18.85], [3.977, 4.59, 16.885], [6.38, 5.398, 17.817], [4.741, 6.967, 23.416], [2.832, 9.28, 18.056], [3.17, 4.794, 18.819], [2.987, 9.735, 21.669], [6.702, 4.968, 15.344], [4.831, 0.47, 19.763], [4.738, 5.599, 21.944], [2.199, 8.034, 16.421], [1.307, 1.731, 14.926], [7.99, 9.129, 16.94], [6.709, 10.187, 14.541], [2.168, 3.176, 12.904], [4.131, 3.13, 13.557], [8.078, 9.401, 12.502], [8.631, 7.866, 15.535], [9.388, 2.554, 16.453], [10.273, 1.146, 16.086], [4.11, 2.08, 15.297], [8.071, 4.172, 16.818], [9.222, 0.29, 14.711], [9.728, -0.117, 17.388], [9.696, 5.032, 12.744], [1.58, 1.25, 17.271], [6.497, 5.887, 13.385], [5.52, 2.644, 12.223], [9.467, 5.508, 17.502], [2.856, 6.282, 13.679], [2.759, 0.705, 15.994], [2.382, 8.742, 11.937]]}, "run_times": ["melt and quench of 2 cells with the learned potential PET-MAD, 64 runs (165 atoms): 2,012 to 5,506 s each on 4 vCPUs (AMD EPYC, Intel Xeon).", "r²SCAN relaxation, 127 runs (165 atoms): 102 to 1,129 s each on 16 vCPUs (AMD EPYC, Intel Xeon).", "HSE06 single point, 4 runs (165 atoms): 474 to 1,427 s each on 16 vCPUs (AMD EPYC, Intel Xeon)."]}